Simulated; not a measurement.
{"formula": "CaZnGe2O6", "space_group": "C2/c", "property": "point defect", "of": {"defect": "F on O's site", "site": ["O", "8f", 0.1372, 0.2631, 0.6564]}, "method": {"name": "HSE06 supercell at one k-point, with the atoms held where r²SCAN left them after a search in PBEsol, and corrected for its size", "program": "VASP 6.6.1, with our DFT code for the band gap and the permittivities, and pydefect 0.10.1 for the correction"}, "notes": ["Only the nearest neighbours are listed, so longer bonds may be left out.", "The remaining notes are on the crystal's structure and ground state.", "The gap in r²SCAN is typically 20 to 30% too narrow, by our tests."], "caution": "Some of these results are doubtful; see the notes after them.", "values": {"host_band_gap_eV": 4.5, "stable_charges": null, "transition_levels": [{"charges": "+1/-1", "above_valence_band_eV": null, "below_conduction_band_eV": null}]}, "structure": {"cell": {"a": 10.173, "b": 8.958, "c": 5.434, "beta": 105.26}, "sites": [["Ca", "4e", 0, 0.1956, 0.25], ["Zn", "4e", 0, 0.5916, 0.25], ["Ge", "8f", 0.2157, 0.0986, 0.7732], ["O", "8f", 0.1085, 0.4076, 0.1343], ["O", "8f", 0.1372, 0.2631, 0.6564], ["O", "8f", 0.1413, 0.0294, 0.0153]], "relaxed_in": "r²SCAN", "starting_structure": "a measured one from the Crystallography Open Database"}, "ground_state": {"method": "r²SCAN", "program": "our DFT code", "energy_above_hull_meV_per_atom": 10, "magnetic_order": "none"}, "notes_on_the_results": {"notes": ["Charges from +1 to −1 were calculated, in a supercell of 80 atoms whose images lie 10.2 Å apart. There, at one mean-value k-point, away from Γ, VASP relaxed 14 defect structures with PBEsol, and then, with r²SCAN, the best at each charge that the defect held. A relaxation stops, often at its first step in the second functional, once it is predicted to gain under 4 meV more in the first or 8 meV in the second, and that gain is counted. One that runs out of steps may have up to 50 meV left. The size correction (after Kumagai and Oba) uses a static permittivity of 9.9 to 10.4 by axis. Of three sites it is on the one that is lowest at a charge of +1, by 0.46 and 1.15 eV in PBEsol. Its other charges were started only there, and on another site its levels may differ.", "VASP then ran HSE06 on four of the defect's structures and on the perfect cell, with the atoms held. Those are the states that were stable in r²SCAN or might become so, and the hybrid hasn't tested any other charge. The valence-band top is the perfect cell's highest level, moved by r²SCAN's step from its k-point to the true top, and the gap of 4.5 eV is HSE06's by our DFT code.", "As the Fermi level rises through the gap, the defect's charge seems to go from +1 to −1. (+1/−1) isn't settled: at a charge of 0, the study in r²SCAN, with self-interaction taken out, traps its electron, and the hybrid binds it less than that study does, and by under 0.6 eV if at all, on a structure from that study. Whatever that state's energy, the charges +1 and −1 cross 3.82 eV above the valence-band top and 0.69 eV below the conduction-band bottom, so the donor level is at least that deep. The charge of −1 may not be stable at all, since the state at a charge of 0 may lie lower.", "Counting from the valence-band top, the study from r²SCAN's energies, in the same gap, has (+1/0) at 3.70 eV; (0/−1) at 3.74 eV. That study's energy at a charge of 0 isn't plain r²SCAN's, whose self-interaction tends to spread a carrier. The trapped electron's energy is taken from its orbital, as calculated in the same structure without that carrier. Not all of that study's levels are settled.", "At a charge of +1, it has 1 Ge at 1.82 Å, 1 Zn at 2.44 Å and 1 Ca at 2.47 Å, where O had 1 Ge at 1.72 Å, 1 Zn at 2.07 Å and 1 Ca at 2.36 Å. At a charge of −1, it has 3 Ge at 2.08 to 2.67 Å, 2 O at 2.40 to 2.50 Å and 2 Ca at 2.45 to 2.87 Å, where O had 1 Ge at 1.72 Å, 1 Zn at 2.07 Å and 1 Ca at 2.36 Å (of which 1 Zn is now 2.93 Å away), and lies 1.2 Å off the site.", "With self-interaction taken out, the study in r²SCAN traps an electron 0.80 eV from the conduction-band bottom, at a charge of 0. Methods can differ by half an eV or more on such a carrier, even on one structure.", "These further numbers aren't settled. A state at a charge of 0 isn't counted, since a carrier is bound less than in r²SCAN with its self-interaction taken out. If it is counted, then by HSE06's own states, at +1, 0 and −1, the metastable (+1/0) lies 0.23 eV below the conduction-band bottom.", "HSE06 often makes so wide a gap too narrow, by a few tenths of an eV or, in the widest, by over 2 eV, so levels may lie further from one edge or both than is given, and one just inside the true gap may be missed."], "on_the_method": {"known_error": "Twenty donors' levels were 0.13 eV from measured ones on average, but the eight deeper than 0.1 eV were 0.3 off and the worst 1.2."}}, "run_times": {"this_property": ["Our DFT code, r²SCAN single point (20 atoms, 45 k-points): 20 s on 4 vCPUs (Intel Xeon Platinum 8488C).", "Our DFT code, HSE06 single point with band energies (20 atoms, 30 k-points, bands at 1 k-point): 74 s on 16 vCPUs (Intel Xeon).", "Our DFT code, r²SCAN single point with band energies (20 atoms, 90 k-points, bands at 4 k-points): 11 s on 4 vCPUs (AMD EPYC).", "Our DFT code, r²SCAN DFPT Γ-point phonons, permittivity and Born charges with their ground state (20 atoms, 45 k-points, further k-points of its own for the field's response): 44 s on 16 vCPUs (AMD EPYC).", "pydefect, finite-size charge corrections, 18 runs: 1 to 3 s each on 4 vCPUs (AMD EPYC), summing to 43 s.", "Its runs, timed or not, include those on the perfect crystal, and the semilocal search for the defect's structures."]}}